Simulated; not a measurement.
{"step": "Mo(NH3)F6* → MoF6* + NH3*", "face": "β-Mo₂N(001)", "about": "Part of a network of reactions for the thermal atomic layer deposition of Mo2N on itself. The slab was cut from the crystal at rev-vdW-DF2's lattice (a = 4.244, c = 7.987 Å), and is 10.3 Å thick, with its lowest 67% of atoms held and Mo and N outermost. In rev-vdW-DF2 it had the lowest surface energy of 12 endings with the film's own formula, of 8 low-index faces that aren't polar, each in its smallest cell. In rev-vdW-DF2's tests of this slab with Cl, CO and an adatom, a finer k-mesh than the energies' moved an energy of adsorption by up to 0.03 eV (1.3%), a wider cell (where the site was the same) by 0.01 eV (0.4%), and more held layers by 0.01 eV (0.6%), where the percentages are of those energies' mean size. In rev-vdW-DF2 3.5% of the bulk crystal's phonon modes are imaginary, down to 125i cm⁻¹, so it may distort, though this slab didn't. By that functional's static energies this ending would take up more N wherever the film is stable, so a lone fragment here binds to a face that would probably be partly covered. Vibrations are taken on a rigid slab, so by the reduced mass the stretch of a bond to one of its N, other than H's, can be a quarter or more too low. The film is taken to be this form of the crystal, though it may grow in another, or be amorphous.", "method": "Plane-wave PAW DFT in our DFT code. rev-vdW-DF2 made the structures and vibrations, from starts that learned potentials proposed, and r²SCAN+rVV10, optB88-vdW and RPBE are single points on those structures. optB88-vdW is close kin to rev-vdW-DF2, so their agreement shows little, and RPBE has no dispersion, so it binds large fragments too weakly. A star marks what is adsorbed. Each fragment is alone in its cell on a clean face, where a film that grows is crowded and rough. Energies are electronic, with no zero-point energy unless they say so. The slab is Mo72N36, with its lowest 72 atoms held, in a cell of 1.08 nm² by 27.5 Å, with a dipole correction. Its k-mesh is 2×2 shifted for structures and 3×3 shifted for energies, which are extrapolated from a Gaussian smearing of 0.2 eV. Each energy had a search for lower electronic states. rev-vdW-DF2's also tested for a magnet, and the other methods have spin only where it found one. Wavenumbers are with the slab held still, so by the reduced mass the stretch of a bond to one of its atoms is too low, by up to about half where that atom is much the lighter. Reactants and products are each at their lowest found, and apart, from runs that aren't among those timed here. For a metal complex that any cycle doses, a whole silane, H2, O2, O3 and N2O, that is only among the forms in which it lands from the gas. Atoms count as bonded within 1.22 times the sum of their covalent radii plus 0.1 Å, and hollows of different stacking aren't told apart.", "search": "The learned potential PET-MAD began 18 scans and 40 guesses with the bonds half made, and refined the lowest, which it also tried at 24 other places. Another learned potential climbed from 32 copies of the lowest tops. DFT tried 4 of the lowest paths, and a lower one may exist. Moves between sites and conformers are taken to be faster than the step. One calculator jumped between all these structures, which is the likely cause of any warning on its trajectory's energy.", "known_errors": ["Against 15 barriers of small molecules on Ru, Rh, Ir and NiAl, derived from measurements (three are those of functionals that match molecular beams, one of them RPBE), the mean absolute error was 0.41 eV (46% of the mean size) in rev-vdW-DF2, 0.50 (55%) in r²SCAN+rVV10, 0.35 (39%) in optB88-vdW and 0.16 (18%) in RPBE. On average rev-vdW-DF2 put the 7 from the gas 0.56 eV (77%) too low, the 5 splittings on the surface 0.29 eV (31%) too low and the 3 recombinations 0.28 eV (22%) too high. In rev-vdW-DF2, 29 differences between them of over 0.2 eV (0.87 on average) were 58% off, and 86% had the right sign. So rev-vdW-DF2 missed our pass mark (0.2 eV and 25%, with differences under 50% off and 85% right in sign). RPBE met it. Trends between faces are barely tested. No measured case had a halogen, a precursor or a large ligand, or was on Mo or a silicide.", "In all 26 whole reactions that were checked against tabulated enthalpies (of metal halides, carbonyls and RuO₄), all four methods put the way from the gaseous precursor to the film too far uphill, by a mean 1.6 to 1.9 eV a molecule (47% to 57% of the mean size). Their spread doesn't show this error, and how it's shared among the steps is unknown.", "A random 162 steps were searched again on PET-MAD alone, about three times as hard and from another seed. In rev-vdW-DF2 its top was over 0.1 eV lower (about 14% of a typical barrier) in 24, and that much higher in 11. Only 10 of the lower ones were converged saddles that lead to the products, and those were at most 0.5 eV lower.", "As a test of the program alone, VASP made r²SCAN+rVV10 single points on the same structures for 1099 steps of smaller fragments without spin. Its barriers differed from our DFT code's by a mean 0.004 eV (0.6% of their mean size), and by at most 0.03."], "outcome": "The top is a saddle that was converged on DFT's forces, with a negative curvature along its mode. DFT relaxations from its two sides gave the structures before and after it. Those could stop at 0.05 eV/Å, so either may be a shelf and no true minimum.", "top_above_the_reactants_eV": {"rev-vdW-DF2": 0.98, "r²SCAN+rVV10": 1.13, "optB88-vdW": 1.02, "RPBE": 0.84, "range": "0.29 eV, 29% of their mean size (0.15 eV without RPBE)"}, "reaction_energy_eV": {"rev-vdW-DF2": -0.05, "r²SCAN+rVV10": 0.09, "optB88-vdW": 0.02, "RPBE": 0.17, "range": "0.22 eV, of values near zero (0.14 eV without RPBE)", "signs": "differ"}, "rates": {"about": "By transition-state theory, at kT/h over the highest in free energy of the top and the two sides, with no tunnelling, diffusion or count of equivalent paths. Where two fragments meet, a constant is per site, and is to be multiplied by both coverages. The adsorbate's atoms vibrate harmonically on a rigid slab, with imaginary modes and those under 50 cm⁻¹ raised to that, which understates the entropy of what is loosely bound.", "°C": [200, 300, 400], "forward": {"rev-vdW-DF2_zero_point_change_to_the_top_eV": -0.09, "rev-vdW-DF2_prefactor_over_the_top_at_300_°C_per_s": "1.1e+14", "log10_rate_constant_per_s": {"rev-vdW-DF2": [4.4, 6.2, 7.4], "r²SCAN+rVV10": [2.8, 4.8, 6.3], "optB88-vdW": [4.0, 5.8, 7.1], "RPBE": [5.8, 7.4, 8.4], "range": [3.0, 2.6, 2.1], "range_without_RPBE": [1.6, 1.4, 1.1]}}, "backward": {"rev-vdW-DF2_zero_point_change_to_the_top_eV": -0.07, "rev-vdW-DF2_prefactor_over_the_top_at_300_°C_per_s": "3.5e+13", "log10_rate_constant_per_s": {"rev-vdW-DF2": [3.1, 5.0, 6.4], "r²SCAN+rVV10": [3.1, 5.0, 6.3], "optB88-vdW": [3.6, 5.4, 6.7], "RPBE": [6.9, 8.1, 9.0], "range": [3.8, 3.1, 2.7], "range_without_RPBE": [0.5, 0.4, 0.4]}}}, "in_rev-vdW-DF2": {"apart": {"Mo(NH3)F6*": "F to 1 Mo (×4)", "MoF6*": "Mo to 4 Mo; F to 1 Mo (×4)", "NH3*": "N to 1 Mo"}, "along_the_path": {"before": {"eV_against_the_top_on_the_structures_mesh": -0.8, "parting_Mo1–N8_Å": 2.21, "bonded": "F to 1 Mo (×4)"}, "top": {"eV_against_the_top_on_the_structures_mesh": 0.0, "parting_Mo1–N8_Å": 3.4, "bonded": "Mo to 4 Mo; F to 1 Mo (×4)"}, "after": {"eV_against_the_top_on_the_structures_mesh": -1.48, "parting_Mo1–N8_Å": 4.66, "bonded": "Mo to 4 Mo; F to 1 Mo (×4); N to 1 Mo"}}, "at_the_top": {"bonds_to_the_slab_Å": {"Mo1–Mo(s)": [3.29, 3.33, 3.38, 3.43], "F2–Mo(s)": [2.06], "F3–Mo(s)": [2.06], "F5–Mo(s)": [2.08], "F7–Mo(s)": [2.08]}, "own_bonds_Å": {"Mo1–F2": 2.08, "Mo1–F3": 2.07, "Mo1–F4": 1.89, "Mo1–F5": 2.08, "Mo1–F6": 1.89, "Mo1–F7": 2.08}, "bader_charge_e": -1.58, "bader_charges_e": {"Mo1": 2.25, "F2": -0.68, "F3": -0.68, "F4": -0.58, "F5": -0.68, "F6": -0.57, "F7": -0.68, "N8": -1.01}, "work_function_eV": {"clean": 4.15, "with_it": 5.23}, "d_band_centre_of_the_bonded_atoms_when_clean_eV": -0.3, "moment_of_the_cell_μB": 1.63, "largest_move_of_a_slab_atom_Å": 0.1, "wavenumbers_cm-1": "76i 45 54 59 75 89 95 101 136 168 172 200 206 215 227 245 297 331 342 350 383 402 410 420 428 574 619 1026 1607 1620 3362 3477 3487", "structure_Å": "Mo1 0.00 0.00 2.36; F2 -1.41 -1.40 1.74; F3 1.44 -1.40 1.84; F4 -1.23 -0.09 3.80; F5 -1.36 1.50 1.86; F6 1.20 0.12 3.82; F7 1.36 1.46 1.77; N8 0.03 -2.88 4.17; H9 -0.02 -3.83 4.55; H10 0.87 -2.45 4.56; H11 -0.76 -2.36 4.55; Mo(s) -1.48 -1.43 -0.32; Mo(s) 1.50 1.55 -0.31; Mo(s) -1.46 1.53 -0.21; Mo(s) 1.49 -1.42 -0.22"}}, "notes": ["MoF6* is taken as it lands from the gas, with no full bond from its Mo to the slab. A form with one may be much lower, and may be the one in which it lands on another face."], "doubts": ["Some of these results are doubtful; see the notes after them."], "notes_on_the_results": {"doubts": ["Mo(NH3)F6* has a moment in r²SCAN+rVV10 that differs from rev-vdW-DF2's by over 2 μB, so that energy may include the slab's own magnetism.", "MoF6* has a moment in r²SCAN+rVV10 that differs from rev-vdW-DF2's by over 2 μB, so that energy may include the slab's own magnetism.", "NH3* had the program's warning on its electronic state: density in vacuum.", "The top has a moment in r²SCAN+rVV10 that differs from rev-vdW-DF2's by over 2 μB, so that energy may include the slab's own magnetism.", "The minimum just after the top lies 0.47 eV below the products apart, so the way back from there is that much higher."]}, "run_times": ["a search for a fragment's poses with the learned potential PET-MAD (119 atoms): 1,955 s on 16 vCPUs (Intel Xeon).", "a search for a step's saddles with the learned potential PET-MAD (119 atoms): 1,658 s on 16 vCPUs (AMD EPYC).", "rev-vdW-DF2 search for a saddle and its ends in our DFT code, with the learned potential PET-MAD choosing the steps, 2 runs (119 atoms): 2,204 to 5,278 s each on 16 vCPUs (AMD EPYC, Intel Xeon).", "rev-vdW-DF2 relaxation of a slab in our DFT code (108 atoms): 56 s on 16 vCPUs (AMD EPYC).", "rev-vdW-DF2 single point on a slab in our DFT code, with a search for lower electronic states, 2 runs (108 atoms): 31 to 1,487 s each on 16 vCPUs (AMD EPYC, Intel Xeon).", "r²SCAN+rVV10 single point on a slab in our DFT code, with a search for lower electronic states (108 atoms): 227 s on 16 vCPUs (AMD EPYC).", "optB88-vdW single point on a slab in our DFT code, with a search for lower electronic states (108 atoms): 95 s on 16 vCPUs (Intel Xeon).", "RPBE single point on a slab in our DFT code, with a search for lower electronic states (108 atoms): 122 s on 16 vCPUs (Intel Xeon).", "searches for saddles and their ends with a learned potential, and not DFT (119 atoms): 35 s on one shared H100.", "rev-vdW-DF2 single point on a slab in our DFT code, with a search for lower electronic states (119 atoms): 443 s on 32 vCPUs (Intel Xeon).", "r²SCAN+rVV10 single point on a slab in our DFT code, with a search for lower electronic states (119 atoms): 1,754 s on 32 vCPUs (Intel Xeon).", "optB88-vdW single point on a slab in our DFT code, with a search for lower electronic states (119 atoms): 206 s on 32 vCPUs (AMD EPYC).", "RPBE single point on a slab in our DFT code, with a search for lower electronic states (119 atoms): 294 s on 32 vCPUs (AMD EPYC).", "rev-vdW-DF2 force constants of an adsorbate by finite differences in our DFT code, 2 runs (119 atoms): 2,747 to 4,114 s each on 16 vCPUs (Intel Xeon)."]}